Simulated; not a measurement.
{"formula": "Sr3Zn4Si4", "space_group": "Immm", "property": "plasma frequency and Fermi velocity", "method": {"name": "r²SCAN", "program": "The DFT code and BoltzTraP2 26.3.1", "known_error": "In our tests on 28 metals, its plasma frequencies missed the measured ones by 13% in the median and were mostly too high, most of all in the magnets Fe and FeSn, at 1.7 and 2.6 times the measured."}, "notes": ["BoltzTraP2 interpolated the bands from 1056 irreducible k-points. The sums over the Fermi surface are at 300 K, without spin–orbit coupling. The plasma frequency is Drude's, unscreened. All electrons are taken to have one mean free path λ, which isn't calculated. Correlations that make electrons heavier are left out."], "values": {"plasma_frequency_eV": 3.0, "rms_fermi_velocity_1e5_m_per_s": 5.26, "resistivity_times_mean_free_path_1e-16_ohm_m2": 31.6, "lowest_plasma_frequency_eV": 1.32, "highest_plasma_frequency_eV": 3.63, "resistivity_times_mean_free_path_along_best_axis_1e-16_ohm_m2": 21.9, "resistivity_times_mean_free_path_along_worst_axis_1e-16_ohm_m2": 150}, "structure": {"cell": {"a": 4.257, "b": 4.462, "c": 24.848}, "sites": [["Sr", "2a", 0, 0, 0], ["Sr", "4j", 0.5, 0, 0.1492], ["Zn", "4i", 0, 0, 0.251], ["Zn", "4j", 0.5, 0, 0.4046], ["Si", "4i", 0, 0, 0.4517], ["Si", "4j", 0.5, 0, 0.306]], "relaxed_in": "r²SCAN", "starting_structure": "a calculated one from the Open Quantum Materials Database"}, "ground_state": {"method": "r²SCAN", "program": "dft", "energy_above_hull_meV_per_atom": 9, "magnetic_order": "none"}, "notes_on_the_results": {"notes": ["The plasma frequency is 3.63 eV along a, 3.49 along b and 1.32 along c, with a root mean square of 3.00. On their own k-mesh, these sums have 0.27 states per eV and atom at the Fermi level.", "The resistivity times λ is 21.9 × 10⁻¹⁶ Ω m² along a, 23.4 along b and 150 along c, with a harmonic mean of 31.6."]}, "run_times": {"this_property": ["r²SCAN single point with band energies, 7 runs (11 atoms, 200 k-points): from 10 s (bands at 75 k-points) to 30 s (bands at 1,056 k-points) on 16 vCPUs, summing to 2.2 min.", "BoltzTraP2, band interpolation and Boltzmann transport, 4 runs (11 atoms, 4 bands): from 3 s (75 irreducible k-points) to 7 s (1,056 irreducible k-points) on 4 vCPUs (AMD EPYC), summing to 16 s.", "Together these used 36 vCPU-minutes."]}}